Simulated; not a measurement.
{"series": "Selective deposition: a layer of Hacac [acetylacetone (enol)] on each surface", "what_changes": "the surface", "about": "These values are gathered from the members' own records, and the series may have further members that aren't given here. A pair of members is compared in the methods that have both. The methods disagree on it if two put it in opposite orders, each by more than any stated margin, and it's otherwise too close to tell if one is within that margin. Signs are counted likewise. A percentage is null where the mean size is within the margin. Agreement between methods doesn't show that they're right.", "quantities": [{"quantity": "the energy of adding the first molecule, in eV", "methods_and_checks": [{"for": ["Cu₂O(100) with 5.6 bridging OH per nm² (a model of copper's native oxide)", "Si(100)-(2×1), with one H on each dimer atom", "amorphous Al₂O₃ with 7.2 OH per nm²", "amorphous HfO₂ with 6.7 OH per nm²", "amorphous SiO₂ with 4.1 OH per nm²", "amorphous Si₃N₄ with 4.3 NH₂ and 4.3 NH per nm²", "amorphous Ta₂O₅ with 4.7 OH per nm²", "amorphous TiO₂ with 4.1 OH per nm²", "amorphous WO₃ with 4.1 OH per nm² (a model of tungsten's native oxide)", "hydroxylated monoclinic ZrO₂(-111), with 4.5 bridging OH per nm²", "methylated amorphous SiO₂ (a model of SiOCH), with 2.8 Si–CH₃ and 1.4 OH per nm²", "wurtzite CoO(0001) with 5.7 bridging OH per nm² (a model of cobalt's native oxide)"], "about": "Plane-wave PAW DFT on slabs in the DFT code, with no zero-point terms. Learned potentials proposed the packings, r²SCAN+rVV10 relaxed them, and any other method is a single point on those. Each energy is that of its own equation, and the full layer is by our own criterion. A lower packing may exist. This method's transition states missed our check against measurements: r²SCAN+rVV10 put 18 of 19, mostly of small molecules on silicon and metals, lower against the gas than experiments do, and was off by 0.38 eV on average (76% of their mean size, or 3.7 decades in a rate at 250 °C), and rev-vdW-DF2 by 0.30 eV (59%). A second check judged r²SCAN+rVV10's mean errors by pass marks that we fixed beforehand. Its measurements are mostly of small molecules, and its desorptions mostly of weakly bound ones, near 200 K. The 55 free-energy barriers to desorption from metals were 22% off, mostly too high, which passes, but is no better than guessing one value for all (rev-vdW-DF2 was 30% off, mostly too low, and misses). Without Au and Ag r²SCAN+rVV10's error is 32%, which would miss. The 31 on bare oxides and graphite were 18% off, which passes (rev-vdW-DF2 was 29% off, and misses). The 20 prefactors of desorption were 1.5 decades off, mostly too high, which only just passes, but is no better than guessing one value for all. The 16 free-energy barriers to a first reaction on metals were 26% off, mostly too low, which misses (rev-vdW-DF2 was 26% off, mostly too low, and misses). The 14 free-energy barriers to a layer's decomposition on metals were 51% off, mostly too high, which misses, and is no better than guessing one value for all (rev-vdW-DF2 was 50% off, and misses). The worst was four times too high, in a perfect layer that left its fragments no free site, and 3 more layers gave no value. The 10 chances that a precursor reacts at a collision were 4.2 decades off, too high in 8, which misses, and is no better than guessing one value for all (rev-vdW-DF2 was 4.0 decades off, too high in 8, and misses). About half of those references are our estimates from the dose that saturates a face, whereas the calculation is for its best site. The 12 chances that H₂ or CH₄ reacts at a collision with a metal were 1.6 decades off, too high in 12, which passes (rev-vdW-DF2 was 1.0 decades off, too high in 10, and passes). The 43 full layers' densities were 27% off, which misses. On metals the outcome was right for 42 of 43 molecules that react on heating, and 18 of 27 that leave whole, which misses. Another 5 of its slowest cases hadn't ended. No rate was checked for a precursor of Mo, Ru or Hf, on a native oxide, or for any precursor on a layer. These are calculated steps on ideal slabs, and no forecast of whether or where a film grows, even where the methods agree. A rule that we built on such steps called 22 of 50 published cases of selective deposition rightly (44%), where always saying “no selectivity” gets 25."}, {"for": ["a disordered RuO₂ layer on Ru(0001), with 3.8 OH per nm² (a model of ruthenium's native oxide)", "bare C54-TiSi₂(001)", "bare Cu(111)", "bare Mo(110)", "bare Pt(111)", "bare Ru(0001)", "bare TiN(100)", "bare W(110)"], "about": "Plane-wave PAW DFT on slabs in the DFT code, with no zero-point terms. Learned potentials proposed the packings, r²SCAN+rVV10 relaxed them, and any other method is a single point on those. Each energy is that of its own equation, and the full layer is by our own criterion. A lower packing may exist. This method's transition states missed our check against measurements: r²SCAN+rVV10 put 18 of 19, mostly of small molecules on silicon and metals, lower against the gas than experiments do, and was off by 0.38 eV on average (76% of their mean size, or 3.7 decades in a rate at 250 °C), and rev-vdW-DF2 by 0.30 eV (59%). A second check judged r²SCAN+rVV10's mean errors by pass marks that we fixed beforehand. Its measurements are mostly of small molecules, and its desorptions mostly of weakly bound ones, near 200 K. The 55 free-energy barriers to desorption from metals were 22% off, mostly too high, which passes, but is no better than guessing one value for all (rev-vdW-DF2 was 30% off, mostly too low, and misses). Without Au and Ag r²SCAN+rVV10's error is 32%, which would miss. The 31 on bare oxides and graphite were 18% off, which passes (rev-vdW-DF2 was 29% off, and misses). The 20 prefactors of desorption were 1.5 decades off, mostly too high, which only just passes, but is no better than guessing one value for all. The 16 free-energy barriers to a first reaction on metals were 26% off, mostly too low, which misses (rev-vdW-DF2 was 26% off, mostly too low, and misses). The 14 free-energy barriers to a layer's decomposition on metals were 51% off, mostly too high, which misses, and is no better than guessing one value for all (rev-vdW-DF2 was 50% off, and misses). The worst was four times too high, in a perfect layer that left its fragments no free site, and 3 more layers gave no value. The 10 chances that a precursor reacts at a collision were 4.2 decades off, too high in 8, which misses, and is no better than guessing one value for all (rev-vdW-DF2 was 4.0 decades off, too high in 8, and misses). About half of those references are our estimates from the dose that saturates a face, whereas the calculation is for its best site. The 12 chances that H₂ or CH₄ reacts at a collision with a metal were 1.6 decades off, too high in 12, which passes (rev-vdW-DF2 was 1.0 decades off, too high in 10, and passes). The 43 full layers' densities were 27% off, which misses. On metals the outcome was right for 42 of 43 molecules that react on heating, and 18 of 27 that leave whole, which misses. Another 5 of its slowest cases hadn't ended. No rate was checked for a precursor of Mo, Ru or Hf, on a native oxide, or for any precursor on a layer. The agreement is also counted without RPBE, for lack of a dispersion term. These are calculated steps on ideal slabs, and no forecast of whether or where a film grows, even where the methods agree. A rule that we built on such steps called 22 of 50 published cases of selective deposition rightly (44%), where always saying “no selectivity” gets 25."}, {"for": ["bare Co(0001)"], "about": "Plane-wave PAW DFT on slabs in the DFT code, with no zero-point terms. Learned potentials proposed the packings, r²SCAN+rVV10 relaxed them, and any other method is a single point on those. Each energy is that of its own equation, and the full layer is by our own criterion. A lower packing may exist. This method's transition states missed our check against measurements: r²SCAN+rVV10 put 18 of 19, mostly of small molecules on silicon and metals, lower against the gas than experiments do, and was off by 0.38 eV on average (76% of their mean size, or 3.7 decades in a rate at 250 °C), and rev-vdW-DF2 by 0.30 eV (59%). A second check judged r²SCAN+rVV10's mean errors by pass marks that we fixed beforehand. Its measurements are mostly of small molecules, and its desorptions mostly of weakly bound ones, near 200 K. The 55 free-energy barriers to desorption from metals were 22% off, mostly too high, which passes, but is no better than guessing one value for all (rev-vdW-DF2 was 30% off, mostly too low, and misses). Without Au and Ag r²SCAN+rVV10's error is 32%, which would miss. The 31 on bare oxides and graphite were 18% off, which passes (rev-vdW-DF2 was 29% off, and misses). The 20 prefactors of desorption were 1.5 decades off, mostly too high, which only just passes, but is no better than guessing one value for all. The 16 free-energy barriers to a first reaction on metals were 26% off, mostly too low, which misses (rev-vdW-DF2 was 26% off, mostly too low, and misses). The 14 free-energy barriers to a layer's decomposition on metals were 51% off, mostly too high, which misses, and is no better than guessing one value for all (rev-vdW-DF2 was 50% off, and misses). The worst was four times too high, in a perfect layer that left its fragments no free site, and 3 more layers gave no value. The 10 chances that a precursor reacts at a collision were 4.2 decades off, too high in 8, which misses, and is no better than guessing one value for all (rev-vdW-DF2 was 4.0 decades off, too high in 8, and misses). About half of those references are our estimates from the dose that saturates a face, whereas the calculation is for its best site. The 12 chances that H₂ or CH₄ reacts at a collision with a metal were 1.6 decades off, too high in 12, which passes (rev-vdW-DF2 was 1.0 decades off, too high in 10, and passes). The 43 full layers' densities were 27% off, which misses. On metals the outcome was right for 42 of 43 molecules that react on heating, and 18 of 27 that leave whole, which misses. Another 5 of its slowest cases hadn't ended. No rate was checked for a precursor of Mo, Ru or Hf, on a native oxide, or for any precursor on a layer. These are calculated steps on ideal slabs, and no forecast of whether or where a film grows, even where the methods agree. A rule that we built on such steps called 22 of 50 published cases of selective deposition rightly (44%), where always saying “no selectivity” gets 25."}], "members": [{"member": "Cu₂O(100) with 5.6 bridging OH per nm² (a model of copper's native oxide)", "note": "Hacac + OH* → C₅H₇O₂* + H₂O, up to 2.8 per nm².", "r²SCAN+rVV10": -0.29, "rev-vdW-DF2": -0.12, "optB88-vdW": -0.29, "HSE06-D3(BJ)": -0.29}, {"member": "Si(100)-(2×1), with one H on each dimer atom", "note": "Hacac + H* → C₅H₇O₂* + H₂, up to 3.4 per nm². Its own record lists a doubt. Our H-terminated Si(100) is taken to keep all its H, but a dimer's loss of H₂ costs only 2.2 eV on average in r²SCAN+rVV10. So a hot face has some bare dimers, whose reactions are left out, and can outweigh those that are given.", "r²SCAN+rVV10": -0.38, "rev-vdW-DF2": -0.41, "optB88-vdW": -0.58, "HSE06-D3(BJ)": -0.29, "ωB97M-V": -0.39}, {"member": "a disordered RuO₂ layer on Ru(0001), with 3.8 OH per nm² (a model of ruthenium's native oxide)", "note": "Hacac + OH* → C₅H₇O₂* + H₂O, up to 2.5 per nm². Its own record lists a doubt.", "r²SCAN+rVV10": -1.01, "rev-vdW-DF2": -0.79, "optB88-vdW": -0.96, "RPBE": -0.13}, {"member": "amorphous Al₂O₃ with 7.2 OH per nm²", "note": "Hacac + OH* → C₅H₇O₂* + H₂O, up to 3.6 per nm².", "r²SCAN+rVV10": -0.67, "rev-vdW-DF2": -0.56, "optB88-vdW": -0.74, "HSE06-D3(BJ)": -0.71, "ωB97M-V": -0.78}, {"member": "amorphous HfO₂ with 6.7 OH per nm²", "note": "Hacac + OH* → C₅H₇O₂* + H₂O, up to 3.3 per nm².", "r²SCAN+rVV10": -0.73, "rev-vdW-DF2": -0.59, "optB88-vdW": -0.74, "HSE06-D3(BJ)": -0.68, "ωB97M-V": -0.79}, {"member": "amorphous Si₃N₄ with 4.3 NH₂ and 4.3 NH per nm²", "note": "Hacac + NH₂* → C₅H₇O₂* + NH₃, up to 3.4 per nm². Its own record lists a doubt.", "r²SCAN+rVV10": -0.43, "rev-vdW-DF2": -0.37, "optB88-vdW": -0.56, "HSE06-D3(BJ)": -0.5, "ωB97M-V": -0.58}, {"member": "amorphous TiO₂ with 4.1 OH per nm²", "note": "Hacac + OH* → C₅H₇O₂* + H₂O, up to 2.0 per nm². Its own record lists a doubt.", "r²SCAN+rVV10": -1.05, "rev-vdW-DF2": -0.87, "optB88-vdW": -1.04, "HSE06-D3(BJ)": -1.08, "ωB97M-V": -1.09}, {"member": "amorphous WO₃ with 4.1 OH per nm² (a model of tungsten's native oxide)", "note": "Hacac → C₅H₇O₂* + H*, up to 0.7 per nm². Its own record lists a doubt.", "r²SCAN+rVV10": -1.33, "rev-vdW-DF2": -1.09, "optB88-vdW": -1.35, "HSE06-D3(BJ)": -1.16, "ωB97M-V": -1.26}, {"member": "bare C54-TiSi₂(001)", "note": "Hacac → C₅H₇O₂* + H*, up to 2.6 per nm².", "r²SCAN+rVV10": -3.0, "rev-vdW-DF2": -2.9, "optB88-vdW": -3.05, "RPBE": -1.71}, {"member": "bare Co(0001)", "note": "Hacac → C₅H₇O₂* + ½ H₂ (scission of its O–H bond), up to 2.7 per nm².", "r²SCAN+rVV10": -1.78, "rev-vdW-DF2": -1.13, "optB88-vdW": -1.17, "RPBE": 0.7}, {"member": "bare Cu(111)", "note": "Hacac → C₅H₇O₂* + ½ H₂ (scission of its O–H bond), up to 2.7 per nm².", "r²SCAN+rVV10": -0.77, "rev-vdW-DF2": -0.24, "optB88-vdW": -0.4, "RPBE": 1.12}, {"member": "bare Mo(110)", "note": "Hacac → C₅H₇O₂* + ½ H₂ (scission of its O–H bond), up to 3.3 per nm². Its own record lists a doubt.", "r²SCAN+rVV10": -3.29, "rev-vdW-DF2": -3.01, "optB88-vdW": -2.99, "RPBE": -1.15}, {"member": "bare Pt(111)", "note": "Hacac → C₅H₇O₂* + ½ H₂ (scission of one of its C–H bonds, in whose relaxed product other bonds changed too (O–H formed)), up to 2.4 per nm². Its own record lists a doubt.", "r²SCAN+rVV10": -1.41, "rev-vdW-DF2": -1.03, "optB88-vdW": -1.07, "RPBE": 0.5}, {"member": "bare Ru(0001)", "note": "Hacac → C₅H₇O₂* + ½ H₂ (scission of one of its C–H bonds), up to 2.5 per nm².", "r²SCAN+rVV10": -2.35, "rev-vdW-DF2": -1.91, "optB88-vdW": -1.8, "RPBE": 0.12}, {"member": "bare TiN(100)", "note": "Hacac → C₅H₇O₂* + ½ H₂ (scission of its O–H bond at the face's N), up to 3.4 per nm². Its own record lists a doubt.", "r²SCAN+rVV10": -2.22, "rev-vdW-DF2": -1.87, "optB88-vdW": -2.12, "RPBE": -0.86}, {"member": "bare W(110)", "note": "Hacac → C₅H₇O₂* + ½ H₂ (scission of its O–H bond), up to 2.7 per nm². Its own record lists a doubt.", "r²SCAN+rVV10": -3.42, "rev-vdW-DF2": -3.03, "optB88-vdW": -3.04, "RPBE": -1.22}, {"member": "hydroxylated monoclinic ZrO₂(-111), with 4.5 bridging OH per nm²", "note": "Hacac + OH* → C₅H₇O₂* + H₂O, up to 3.0 per nm².", "r²SCAN+rVV10": -0.98, "rev-vdW-DF2": -0.8, "optB88-vdW": -0.98, "HSE06-D3(BJ)": -1.09, "ωB97M-V": -1.12}, {"member": "methylated amorphous SiO₂ (a model of SiOCH), with 2.8 Si–CH₃ and 1.4 OH per nm²", "note": "Hacac + OH* → C₅H₇O₂* + H₂O, up to 0.7 per nm². Its own record lists a doubt.", "r²SCAN+rVV10": 0.0, "rev-vdW-DF2": 0.04, "optB88-vdW": -0.14, "HSE06-D3(BJ)": -0.03, "ωB97M-V": -0.12}, {"member": "wurtzite CoO(0001) with 5.7 bridging OH per nm² (a model of cobalt's native oxide)", "note": "Hacac + OH* → C₅H₇O₂* + H₂O, up to 2.8 per nm². On the cobalt oxide, rev-vdW-DF2 and optB88-vdW nearly close the slab's gap (to 0.1 and 0.2 eV, against 0.9 in r²SCAN+rVV10 and 2.6 in HSE06-D3(BJ)), so their values there deserve less trust. For two layers' loss by heat they put the products 0.4 to 1.1 eV (18 to 36%) below r²SCAN+rVV10's, where HSE06-D3(BJ) put them 0.3 eV above.", "r²SCAN+rVV10": -0.88, "rev-vdW-DF2": -0.65, "optB88-vdW": -0.84, "HSE06-D3(BJ)": -0.86}]}, {"quantity": "the mean energy of adding a molecule, up to the full layer, in eV", "methods_and_checks": [{"for": ["Cu₂O(100) with 5.6 bridging OH per nm² (a model of copper's native oxide)", "Si(100)-(2×1), with one H on each dimer atom", "amorphous Al₂O₃ with 7.2 OH per nm²", "amorphous HfO₂ with 6.7 OH per nm²", "amorphous SiO₂ with 4.1 OH per nm²", "amorphous Si₃N₄ with 4.3 NH₂ and 4.3 NH per nm²", "amorphous Ta₂O₅ with 4.7 OH per nm²", "amorphous TiO₂ with 4.1 OH per nm²", "amorphous WO₃ with 4.1 OH per nm² (a model of tungsten's native oxide)", "hydroxylated monoclinic ZrO₂(-111), with 4.5 bridging OH per nm²", "methylated amorphous SiO₂ (a model of SiOCH), with 2.8 Si–CH₃ and 1.4 OH per nm²", "wurtzite CoO(0001) with 5.7 bridging OH per nm² (a model of cobalt's native oxide)"], "about": "Plane-wave PAW DFT on slabs in the DFT code, with no zero-point terms. Learned potentials proposed the packings, r²SCAN+rVV10 relaxed them, and any other method is a single point on those. Each energy is that of its own equation, and the full layer is by our own criterion. A lower packing may exist. This method's transition states missed our check against measurements: r²SCAN+rVV10 put 18 of 19, mostly of small molecules on silicon and metals, lower against the gas than experiments do, and was off by 0.38 eV on average (76% of their mean size, or 3.7 decades in a rate at 250 °C), and rev-vdW-DF2 by 0.30 eV (59%). A second check judged r²SCAN+rVV10's mean errors by pass marks that we fixed beforehand. Its measurements are mostly of small molecules, and its desorptions mostly of weakly bound ones, near 200 K. The 55 free-energy barriers to desorption from metals were 22% off, mostly too high, which passes, but is no better than guessing one value for all (rev-vdW-DF2 was 30% off, mostly too low, and misses). Without Au and Ag r²SCAN+rVV10's error is 32%, which would miss. The 31 on bare oxides and graphite were 18% off, which passes (rev-vdW-DF2 was 29% off, and misses). The 20 prefactors of desorption were 1.5 decades off, mostly too high, which only just passes, but is no better than guessing one value for all. The 16 free-energy barriers to a first reaction on metals were 26% off, mostly too low, which misses (rev-vdW-DF2 was 26% off, mostly too low, and misses). The 14 free-energy barriers to a layer's decomposition on metals were 51% off, mostly too high, which misses, and is no better than guessing one value for all (rev-vdW-DF2 was 50% off, and misses). The worst was four times too high, in a perfect layer that left its fragments no free site, and 3 more layers gave no value. The 10 chances that a precursor reacts at a collision were 4.2 decades off, too high in 8, which misses, and is no better than guessing one value for all (rev-vdW-DF2 was 4.0 decades off, too high in 8, and misses). About half of those references are our estimates from the dose that saturates a face, whereas the calculation is for its best site. The 12 chances that H₂ or CH₄ reacts at a collision with a metal were 1.6 decades off, too high in 12, which passes (rev-vdW-DF2 was 1.0 decades off, too high in 10, and passes). The 43 full layers' densities were 27% off, which misses. On metals the outcome was right for 42 of 43 molecules that react on heating, and 18 of 27 that leave whole, which misses. Another 5 of its slowest cases hadn't ended. No rate was checked for a precursor of Mo, Ru or Hf, on a native oxide, or for any precursor on a layer. These are calculated steps on ideal slabs, and no forecast of whether or where a film grows, even where the methods agree. A rule that we built on such steps called 22 of 50 published cases of selective deposition rightly (44%), where always saying “no selectivity” gets 25."}, {"for": ["a disordered RuO₂ layer on Ru(0001), with 3.8 OH per nm² (a model of ruthenium's native oxide)", "bare C54-TiSi₂(001)", "bare Cu(111)", "bare Mo(110)", "bare Pt(111)", "bare Ru(0001)", "bare TiN(100)", "bare W(110)"], "about": "Plane-wave PAW DFT on slabs in the DFT code, with no zero-point terms. Learned potentials proposed the packings, r²SCAN+rVV10 relaxed them, and any other method is a single point on those. Each energy is that of its own equation, and the full layer is by our own criterion. A lower packing may exist. This method's transition states missed our check against measurements: r²SCAN+rVV10 put 18 of 19, mostly of small molecules on silicon and metals, lower against the gas than experiments do, and was off by 0.38 eV on average (76% of their mean size, or 3.7 decades in a rate at 250 °C), and rev-vdW-DF2 by 0.30 eV (59%). A second check judged r²SCAN+rVV10's mean errors by pass marks that we fixed beforehand. Its measurements are mostly of small molecules, and its desorptions mostly of weakly bound ones, near 200 K. The 55 free-energy barriers to desorption from metals were 22% off, mostly too high, which passes, but is no better than guessing one value for all (rev-vdW-DF2 was 30% off, mostly too low, and misses). Without Au and Ag r²SCAN+rVV10's error is 32%, which would miss. The 31 on bare oxides and graphite were 18% off, which passes (rev-vdW-DF2 was 29% off, and misses). The 20 prefactors of desorption were 1.5 decades off, mostly too high, which only just passes, but is no better than guessing one value for all. The 16 free-energy barriers to a first reaction on metals were 26% off, mostly too low, which misses (rev-vdW-DF2 was 26% off, mostly too low, and misses). The 14 free-energy barriers to a layer's decomposition on metals were 51% off, mostly too high, which misses, and is no better than guessing one value for all (rev-vdW-DF2 was 50% off, and misses). The worst was four times too high, in a perfect layer that left its fragments no free site, and 3 more layers gave no value. The 10 chances that a precursor reacts at a collision were 4.2 decades off, too high in 8, which misses, and is no better than guessing one value for all (rev-vdW-DF2 was 4.0 decades off, too high in 8, and misses). About half of those references are our estimates from the dose that saturates a face, whereas the calculation is for its best site. The 12 chances that H₂ or CH₄ reacts at a collision with a metal were 1.6 decades off, too high in 12, which passes (rev-vdW-DF2 was 1.0 decades off, too high in 10, and passes). The 43 full layers' densities were 27% off, which misses. On metals the outcome was right for 42 of 43 molecules that react on heating, and 18 of 27 that leave whole, which misses. Another 5 of its slowest cases hadn't ended. No rate was checked for a precursor of Mo, Ru or Hf, on a native oxide, or for any precursor on a layer. The agreement is also counted without RPBE, for lack of a dispersion term. These are calculated steps on ideal slabs, and no forecast of whether or where a film grows, even where the methods agree. A rule that we built on such steps called 22 of 50 published cases of selective deposition rightly (44%), where always saying “no selectivity” gets 25."}, {"for": ["bare Co(0001)"], "about": "Plane-wave PAW DFT on slabs in the DFT code, with no zero-point terms. Learned potentials proposed the packings, r²SCAN+rVV10 relaxed them, and any other method is a single point on those. Each energy is that of its own equation, and the full layer is by our own criterion. A lower packing may exist. This method's transition states missed our check against measurements: r²SCAN+rVV10 put 18 of 19, mostly of small molecules on silicon and metals, lower against the gas than experiments do, and was off by 0.38 eV on average (76% of their mean size, or 3.7 decades in a rate at 250 °C), and rev-vdW-DF2 by 0.30 eV (59%). A second check judged r²SCAN+rVV10's mean errors by pass marks that we fixed beforehand. Its measurements are mostly of small molecules, and its desorptions mostly of weakly bound ones, near 200 K. The 55 free-energy barriers to desorption from metals were 22% off, mostly too high, which passes, but is no better than guessing one value for all (rev-vdW-DF2 was 30% off, mostly too low, and misses). Without Au and Ag r²SCAN+rVV10's error is 32%, which would miss. The 31 on bare oxides and graphite were 18% off, which passes (rev-vdW-DF2 was 29% off, and misses). The 20 prefactors of desorption were 1.5 decades off, mostly too high, which only just passes, but is no better than guessing one value for all. The 16 free-energy barriers to a first reaction on metals were 26% off, mostly too low, which misses (rev-vdW-DF2 was 26% off, mostly too low, and misses). The 14 free-energy barriers to a layer's decomposition on metals were 51% off, mostly too high, which misses, and is no better than guessing one value for all (rev-vdW-DF2 was 50% off, and misses). The worst was four times too high, in a perfect layer that left its fragments no free site, and 3 more layers gave no value. The 10 chances that a precursor reacts at a collision were 4.2 decades off, too high in 8, which misses, and is no better than guessing one value for all (rev-vdW-DF2 was 4.0 decades off, too high in 8, and misses). About half of those references are our estimates from the dose that saturates a face, whereas the calculation is for its best site. The 12 chances that H₂ or CH₄ reacts at a collision with a metal were 1.6 decades off, too high in 12, which passes (rev-vdW-DF2 was 1.0 decades off, too high in 10, and passes). The 43 full layers' densities were 27% off, which misses. On metals the outcome was right for 42 of 43 molecules that react on heating, and 18 of 27 that leave whole, which misses. Another 5 of its slowest cases hadn't ended. No rate was checked for a precursor of Mo, Ru or Hf, on a native oxide, or for any precursor on a layer. These are calculated steps on ideal slabs, and no forecast of whether or where a film grows, even where the methods agree. A rule that we built on such steps called 22 of 50 published cases of selective deposition rightly (44%), where always saying “no selectivity” gets 25."}], "members": [{"member": "Cu₂O(100) with 5.6 bridging OH per nm² (a model of copper's native oxide)", "note": "Hacac + OH* → C₅H₇O₂* + H₂O, up to 2.8 per nm².", "r²SCAN+rVV10": -0.35, "rev-vdW-DF2": -0.2, "optB88-vdW": -0.4, "HSE06-D3(BJ)": -0.39}, {"member": "Si(100)-(2×1), with one H on each dimer atom", "note": "Hacac + H* → C₅H₇O₂* + H₂, up to 3.4 per nm². Its own record lists a doubt. Our H-terminated Si(100) is taken to keep all its H, but a dimer's loss of H₂ costs only 2.2 eV on average in r²SCAN+rVV10. So a hot face has some bare dimers, whose reactions are left out, and can outweigh those that are given.", "r²SCAN+rVV10": -0.32, "rev-vdW-DF2": -0.31, "optB88-vdW": -0.55, "HSE06-D3(BJ)": -0.25, "ωB97M-V": -0.44}, {"member": "a disordered RuO₂ layer on Ru(0001), with 3.8 OH per nm² (a model of ruthenium's native oxide)", "note": "Hacac + OH* → C₅H₇O₂* + H₂O, up to 2.5 per nm². Its own record lists a doubt.", "r²SCAN+rVV10": -0.49, "rev-vdW-DF2": -0.36, "optB88-vdW": -0.56, "RPBE": 0.54}, {"member": "amorphous Al₂O₃ with 7.2 OH per nm²", "note": "Hacac + OH* → C₅H₇O₂* + H₂O, up to 3.6 per nm².", "r²SCAN+rVV10": -0.31, "rev-vdW-DF2": -0.2, "optB88-vdW": -0.41, "HSE06-D3(BJ)": -0.31, "ωB97M-V": -0.45}, {"member": "amorphous HfO₂ with 6.7 OH per nm²", "note": "Hacac + OH* → C₅H₇O₂* + H₂O, up to 3.3 per nm².", "r²SCAN+rVV10": -0.58, "rev-vdW-DF2": -0.41, "optB88-vdW": -0.64, "HSE06-D3(BJ)": -0.6, "ωB97M-V": -0.73}, {"member": "amorphous Si₃N₄ with 4.3 NH₂ and 4.3 NH per nm²", "note": "Hacac + NH₂* → C₅H₇O₂* + NH₃, up to 3.4 per nm². Its own record lists a doubt.", "r²SCAN+rVV10": -0.29, "rev-vdW-DF2": -0.21, "optB88-vdW": -0.44, "HSE06-D3(BJ)": -0.3, "ωB97M-V": -0.49}, {"member": "amorphous TiO₂ with 4.1 OH per nm²", "note": "Hacac + OH* → C₅H₇O₂* + H₂O, up to 2.0 per nm². Its own record lists a doubt.", "r²SCAN+rVV10": -0.6, "rev-vdW-DF2": -0.46, "optB88-vdW": -0.65, "HSE06-D3(BJ)": -0.62, "ωB97M-V": -0.65}, {"member": "amorphous WO₃ with 4.1 OH per nm² (a model of tungsten's native oxide)", "note": "Hacac → C₅H₇O₂* + H*, up to 0.7 per nm². Its own record lists a doubt.", "r²SCAN+rVV10": -1.33, "rev-vdW-DF2": -1.09, "optB88-vdW": -1.35, "HSE06-D3(BJ)": -1.16, "ωB97M-V": -1.26}, {"member": "bare C54-TiSi₂(001)", "note": "Hacac → C₅H₇O₂* + H*, up to 2.6 per nm².", "r²SCAN+rVV10": -2.88, "rev-vdW-DF2": -2.73, "optB88-vdW": -2.97, "RPBE": -1.23}, {"member": "bare Co(0001)", "note": "Hacac → C₅H₇O₂* + ½ H₂ (scission of its O–H bond), up to 2.7 per nm².", "r²SCAN+rVV10": -1.44, "rev-vdW-DF2": -0.97, "optB88-vdW": -1.05, "RPBE": 1.14}, {"member": "bare Cu(111)", "note": "Hacac → C₅H₇O₂* + ½ H₂ (scission of its O–H bond), up to 2.7 per nm².", "r²SCAN+rVV10": -0.71, "rev-vdW-DF2": -0.27, "optB88-vdW": -0.5, "RPBE": 1.22}, {"member": "bare Mo(110)", "note": "Hacac → C₅H₇O₂* + ½ H₂ (scission of its O–H bond), up to 3.3 per nm². Its own record lists a doubt.", "r²SCAN+rVV10": -2.81, "rev-vdW-DF2": -2.5, "optB88-vdW": -2.57, "RPBE": -0.38}, {"member": "bare Pt(111)", "note": "Hacac → C₅H₇O₂* + ½ H₂ (scission of one of its C–H bonds, in whose relaxed product other bonds changed too (O–H formed)), up to 2.4 per nm². Its own record lists a doubt.", "r²SCAN+rVV10": -1.26, "rev-vdW-DF2": -0.91, "optB88-vdW": -0.99, "RPBE": 0.79}, {"member": "bare Ru(0001)", "note": "Hacac → C₅H₇O₂* + ½ H₂ (scission of one of its C–H bonds), up to 2.5 per nm².", "r²SCAN+rVV10": -1.94, "rev-vdW-DF2": -1.54, "optB88-vdW": -1.49, "RPBE": 0.47}, {"member": "bare TiN(100)", "note": "Hacac → C₅H₇O₂* + ½ H₂ (scission of its O–H bond at the face's N), up to 3.4 per nm². Its own record lists a doubt.", "r²SCAN+rVV10": -2.29, "rev-vdW-DF2": -1.92, "optB88-vdW": -2.25, "RPBE": -0.44}, {"member": "bare W(110)", "note": "Hacac → C₅H₇O₂* + ½ H₂ (scission of its O–H bond), up to 2.7 per nm². Its own record lists a doubt.", "r²SCAN+rVV10": -3.26, "rev-vdW-DF2": -2.88, "optB88-vdW": -2.9, "RPBE": -0.8}, {"member": "hydroxylated monoclinic ZrO₂(-111), with 4.5 bridging OH per nm²", "note": "Hacac + OH* → C₅H₇O₂* + H₂O, up to 3.0 per nm².", "r²SCAN+rVV10": -0.85, "rev-vdW-DF2": -0.68, "optB88-vdW": -0.91, "HSE06-D3(BJ)": -0.97, "ωB97M-V": -1.02}, {"member": "methylated amorphous SiO₂ (a model of SiOCH), with 2.8 Si–CH₃ and 1.4 OH per nm²", "note": "Hacac + OH* → C₅H₇O₂* + H₂O, up to 0.7 per nm². Its own record lists a doubt.", "r²SCAN+rVV10": 0.0, "rev-vdW-DF2": 0.04, "optB88-vdW": -0.14, "HSE06-D3(BJ)": -0.03, "ωB97M-V": -0.12}, {"member": "wurtzite CoO(0001) with 5.7 bridging OH per nm² (a model of cobalt's native oxide)", "note": "Hacac + OH* → C₅H₇O₂* + H₂O, up to 2.8 per nm². On the cobalt oxide, rev-vdW-DF2 and optB88-vdW nearly close the slab's gap (to 0.1 and 0.2 eV, against 0.9 in r²SCAN+rVV10 and 2.6 in HSE06-D3(BJ)), so their values there deserve less trust. For two layers' loss by heat they put the products 0.4 to 1.1 eV (18 to 36%) below r²SCAN+rVV10's, where HSE06-D3(BJ) put them 0.3 eV above.", "r²SCAN+rVV10": -0.85, "rev-vdW-DF2": -0.59, "optB88-vdW": -0.82, "HSE06-D3(BJ)": -0.81}]}]}